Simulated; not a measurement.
{"formula": "ZnSb", "space_group": "Pbca", "property": "Bader charges", "method": {"name": "r²SCAN, with Bader's analysis of the density", "program": "our DFT code", "known_error": "In our tests on over 100 crystals, our DFT code's and VASP's mean charges of an element differed by 0.01 e in the median, and by about 0.3 e at most, in perchlorates, where our DFT code's match a calculation with all the electrons."}, "notes": ["A Bader charge is not an oxidation state: in a salt it's usually smaller, and in an alloy it also counts how the atoms share the space.", "Our own script averages the atoms' charges, and gives any maximum of the density on a bond between two like atoms of a non-metal or metalloid to those atoms.", "The values leave out spin–orbit coupling."], "caution": "The crystal's structure or ground state is in some doubt; see the notes after the results.", "values": {"mean_charges_e": {"Zn": 0.33, "Sb": -0.33}, "mean_basin_volumes_Å3": {"Zn": 17.5, "Sb": 31.4}}, "structure": {"cell": {"a": 6.218, "b": 7.732, "c": 8.136}, "sites": [["Zn", "8c", 0.0366, 0.1041, 0.1267], ["Sb", "8c", 0.1416, 0.5832, 0.8913]], "relaxed_in": "r²SCAN", "starting_structure": "a measured one from the Crystallography Open Database"}, "ground_state": {"method": "r²SCAN", "program": "our DFT code", "energy_above_hull_meV_per_atom": 1, "magnetic_order": "none"}, "notes_on_the_results": {"notes": ["The remaining notes are on the crystal's structure and ground state.", "In r²SCAN, a gap as narrow as this crystal's is often half the real one, or less."]}, "run_times": {"this_property": ["Our DFT code, r²SCAN single point with Bader charges (16 atoms, 96 k-points): 36 s on 4 vCPUs (AMD EPYC)."]}}